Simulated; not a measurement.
{"formula": "ZrFe2SiC", "space_group": "Cmcm", "property": "electric field gradients and quadrupole couplings", "method": {"name": "r²SCAN", "program": "dft", "known_error": "In our tests on 74 crystals, none a known magnet or with a U, 83 quadrupole couplings lay typically 10% from the measured ones, but small ones can be far off, and in four salts with nearly degenerate d orbitals Fe's Mössbauer splittings were mostly 1.6 to 3 times too large."}, "notes": ["The gradients are for atoms at rest. Vzz is the tensor's principal value of largest size. A coupling is the size of eQVzz/h, for the isotope's tabulated quadrupole moment Q (Stone, IAEA, INDC(NDS)-0833, 2021).", "The gradients are those of the magnetic state, whose order, uneven filling of the orbitals or slight distortion can give a site a gradient or an asymmetry that the structure's symmetry forbids. Where it makes a site's atoms differ, the largest is given. An NQR line leaves out the hyperfine field of that order, which would split it.", "The remaining notes are on the crystal's structure and ground state.", "r²SCAN puts the magnetic metals Cr, Fe and Co too low in energy beside many of their compounds, so one that has been made can seem unstable, most of all where that element is among its competing phases.", "r²SCAN can give a metal moments that are too large, or that the real one lacks, and can choose the wrong order."], "caution": "Some of these results are doubtful; see the notes after them.", "structure": {"cell": {"a": 3.41, "b": 10.677, "c": 6.883}, "sites": [["Zr", "4c", 0, 0.4622, 0.25], ["Fe", "8f", 0, 0.1649, 0.054], ["Si", "4c", 0, 0.738, 0.25], ["C", "4a", 0, 0, 0]], "relaxed_in": "r²SCAN", "starting_structure": "a calculated one, made by putting other elements into a structure from the Materials Project or the Crystallography Open Database and relaxing it with the learned potential PET-OMat"}, "values": {"sites": {"Zr": {"Vzz_1e21_V_per_m2": 5.37, "asymmetry": 0.16, "Vzz_axis": "along b", "isotope": "91Zr", "quadrupole_coupling_size_MHz": 22.9, "highest_NQR_line_MHz": 6.83}, "Fe": {"Vzz_1e21_V_per_m2": 2.39, "asymmetry": 0.73}, "Si": {"Vzz_1e21_V_per_m2": 2.27, "asymmetry": 0.39}, "C": {"Vzz_1e21_V_per_m2": -2.2, "asymmetry": 0.41}}}, "ground_state": {"method": "r²SCAN", "program": "dft", "energy_above_hull_meV_per_atom": 99, "magnetic_order": "antiferromagnetic"}, "notes_on_the_results": {"notes": ["At Fe, Si and C, a coarser mesh of k-points may change the gradient by up to a quarter, or by 0.04 × 10²¹ V/m² where it is small."]}, "run_times": {"this_property": ["r²SCAN single point with electric field gradients, 2 runs (20 atoms, spin-polarised): 69 s (384 k-points) and 1.9 min (800 k-points) on 16 vCPUs (AMD EPYC)."]}}